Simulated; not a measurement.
{"formula": "InNbO4", "space_group": "P2/c", "property": "vacancy", "of": {"defect": "In vacancy", "charge": 0}, "method": {"name": "r²SCAN supercell, relaxed in a fixed cell", "program": "dft", "known_error": "In 25 pure metals the vacancy's energy was 0.3 eV from the measured one on average and up to 1.1 eV off, and five vacancies other than O's in compounds with a gap were 0.2 to 1.1 eV too low; no alloy or metallic compound was checked, and of magnetic compounds only two oxides, whose O vacancies were 0.3 and 0.9 eV too high."}, "notes": ["It is in a supercell of 96 atoms that repeats every 11.3 Å.", "In the compound the chemical potential of In is at most its element's, and wherever it is lower, the vacancy costs less by as much.", "Only the neutral defect was calculated, though in a crystal with a gap a charged one may cost less.", "The remaining notes are on the crystal's structure and ground state.", "In a wide-gap oxide of Ti, V, Nb, Ta, Mo or W, the gap in r²SCAN is typically 0 to 15% below the measured edge of absorption, by our tests."], "structure": {"cell": {"a": 4.858, "b": 5.798, "c": 5.153, "beta": 91.02}, "sites": [["In", "2e", 0, 0.1811, 0.25], ["Nb", "2f", 0.5, 0.6782, 0.25], ["O", "4g", 0.2403, 0.1188, 0.5985], ["O", "4g", 0.2851, 0.3974, 0.0615]], "relaxed_in": "r²SCAN", "starting_structure": "a measured one from the Crystallography Open Database"}, "values": {"formation_energy_with_its_atom_put_in_its_element_eV": 8.87, "the_same_with_no_atom_moved_eV": 11.32, "element_as": "tetragonal In (space group I4/mmm)", "change_of_net_moment_muB": 1.0}, "ground_state": {"method": "r²SCAN", "program": "dft", "energy_above_hull_meV_per_atom": 0, "magnetic_order": "none"}, "notes_on_the_results": {"notes": ["Relaxing moves the nearest atoms: 6 O by between 0.34 Å inwards and 0.22 Å outwards. That counts only the distance from the site, and the whole move is up to 1.57 Å. The distances that shorten by 0.4 Å or more, to under 3.6 Å, are 1 O–O from 3.01 to 1.32 Å, 1 Nb–O from 4.40 to 3.11 Å, 1 In–O from 3.96 to 3.05 Å, 1 In–O from 3.80 to 3.34 Å, 1 O–O from 2.94 to 2.49 Å, 1 O–O from 3.21 to 2.72 Å and 2 more, which may include new bonds.", "The crystal's gap in r²SCAN is 3.77 eV, and the vacancy leaves 1.0 electrons in it, about 0.6 eV above the valence band, and 1.0 empty states in it, about 2.1 eV above the valence band. Further filled levels lie up to about 0.3 eV above the valence band.", "One In lies 7.0 Å away, about as far as the supercell reaches, yet its bond to one O, which is 7.1 Å from the defect, goes from 2.24 to 2.36 Å. So the distortion may be that of the defect and its copies together, and a lone one's may differ. A learned potential (PET-OMat) gave DFT its first guess. It also pushed the atoms around this vacancy to look for other minima, and the lowest that it reached in that way led DFT to a higher form. Four further starting structures for DFT had a new bond between two of the vacancy's anions. One of those gave the lowest form. Also relaxed: the same site from a pushed guess, 0.05 eV higher (its largest move is O's 0.80 Å and its shortest new contact is O–O at 1.31 Å); the same site from a starting structure with bonded anions, 0.45 eV higher (its largest move is O's 1.41 Å, its shortest new contact is O–O at 1.31 Å and its highest filled level lies about 0.5 eV above the valence band); the same site from a starting structure with bonded anions, 0.87 eV higher (its largest move is O's 1.85 Å, its shortest new contact is O–O at 1.33 Å and its highest filled level lies about 0.8 eV above the valence band); the same site from its first guess, 1.29 eV higher."]}, "run_times": {"this_property": ["The learned potential PET-OMat, relaxations of a supercell with a vacancy (95 atoms, 1 defect position): 2.4 min on 16 vCPUs (AMD EPYC).", "r²SCAN relaxation in a fixed cell, 13 runs (4 k-points): from 31 s (95 atoms, 5 steps) to 1.8 min (95 atoms, spin-polarised, 11 steps) on 16 vCPUs (AMD EPYC), summing to 15 min.", "r²SCAN single point, 17 runs (95 atoms, spin-polarised): from 32 s (4 k-points) to 2.1 min (16 k-points) on 16 vCPUs (AMD EPYC), summing to 14 min.", "r²SCAN single point, 2 runs (12 atoms): 6 s (32 k-points) and 16 s (128 k-points) on 4 vCPUs (AMD EPYC).", "Together these used 8.4 vCPU-hours.", "Its runs, timed or not, include those on the perfect crystal, but not any shared ones behind its element's energy."]}}